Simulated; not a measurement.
{"formula": "Cs2EuAt4", "space_group": "I4/mmm", "property": "band gap", "method": {"name": "HSE06, without phonons or spin–orbit coupling", "program": "dft", "known_error": "In our tests on three rock-salt chalcogenides of divalent europium, HSE06's gap was 1 to 1.5 eV narrower than the measured one, and we have no test on its other compounds."}, "notes": ["Whether the gap is direct is judged in the zone of the magnetic cell, which is twice as large as the crystal's primitive cell and folds its bands.", "HSE06 with spin–orbit coupling isn't set up here for magnets.", "Spin–orbit coupling, which is left out, may change this gap.", "The remaining notes are on the crystal's structure and ground state.", "Nearly all the compounds of At from which the hull is built are copies of like elements' compounds, so a missing competing phase is likelier than usual.", "r²SCAN puts Eu's filled 4f levels too high, which narrows the gap of a compound of divalent Eu or closes it, and its volume can be 5% too small. Spin–orbit coupling, left out unless a result names it, is strong in At. In our r²SCAN tests it raised four astatides' formation energies by 0.2 eV per At atom, lowered KAtF₄'s by as much, and narrowed the astatides' gaps by up to 0.9 eV.", "The ground state's band edges weren't searched for again with spin–orbit coupling, so its gap with that may be too wide. The ground state's two gaps alone don't show whether spin–orbit coupling has inverted the bands.", "r²SCAN+rVV10 can choose the wrong magnetic order, or give one to a crystal that really has none."], "structure": {"cell": {"a": 6.396, "c": 19.557}, "sites": [["Cs", "4e", 0, 0, 0.3635], ["Eu", "2a", 0, 0, 0], ["At", "4c", 0, 0.5, 0], ["At", "4e", 0, 0, 0.1681]], "relaxed_in": "r²SCAN+rVV10", "starting_structure": "a guess, made by putting other elements into another crystal's structure, with its cell estimated from like compounds, by learned potentials and a fit to DFT's volumes"}, "values": {"band_gap_eV": 2.99, "gap_type": "direct", "least_direct_gap_eV": 2.99, "band_gap_with_spin_orbit_eV": null}, "ground_state": {"method": "r²SCAN+rVV10", "program": "dft", "energy_above_hull_meV_per_atom": 55, "band_gap_eV": 1.13, "band_gap_with_spin_orbit_eV": 0.83, "magnetic_order": "antiferromagnetic"}, "run_times": {"this_property": ["HSE06 single point with band energies (14 atoms, 15 k-points, bands at 5 k-points, spin-polarised): 1.9 min on 32 vCPUs (Intel Xeon)."]}}